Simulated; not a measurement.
{"formula": "Zn2P2S6", "space_group": "C2/m", "property": "relaxed structure and ground state", "method": {"name": "rVV10", "program": "VASP 6.6.1", "in_general": "The crystal is relaxed with density functional theory in VASP, a plane-wave PAW code, using rVV10, a nonlocal van der Waals functional, with spin. DFT starts from a learned potential's guess (PET-MAD or PET-OMat) where that lies near the starting structure, and from the starting structure too where the guess goes far. A few collinear magnetic orders are tried wherever a moment survives, and the relaxation keeps the starting symmetry unless such an order lowers it. All this is at 0 K, for perfectly ordered crystals, without zero-point energy, spin–orbit coupling or a Hubbard U. VASP gives the energies, forces and stresses, and our own optimiser moves the atoms and the cell, with the stress corrected for the finite cutoff."}, "notes": ["Its formula, as written here, counts as 2 formula units."], "structure": {"cell": {"a": 6.041, "b": 10.45, "c": 6.77, "beta": 107.29}, "sites": [["Zn", "4g", 0, 0.168, 0], ["P", "4i", 0.4427, 0, 0.827], ["S", "4i", 0.2519, 0, 0.2499], ["S", "8j", 0.2481, 0.3349, 0.2535]], "relaxed_in": "rVV10", "starting_structure": "a calculated one from the Materials Project", "before_relaxation": {"space_group": "C2/m", "cell": {"a": 6.011, "b": 10.41, "c": 7.493, "beta": 105.37}, "sites": [["Zn", "4g", 0, 0.167, 0], ["P", "4i", 0.4493, 0, 0.847], ["S", "4i", 0.245, 0, 0.2236], ["S", "8j", 0.2384, 0.3355, 0.2238]]}}, "values": {"volume_Å3_per_atom": 20.4, "density_g_per_cm3": 3.13, "formation_energy_eV_per_atom": -0.43, "band_gap_eV": 1.7, "least_direct_gap_eV": 2.16, "magnetic_order": "none"}, "notes_on_the_results": {"notes": ["Relaxed Zn₂P₂S₆ (its formula unit is taken as ZnPS₃): space group C2/m, 10 atoms in the primitive cell, 20.40 Å³ per atom, 3.13 g/cm³", "Neighbours: Zn has 6 S (4 at 2.59 and 2 at 2.61 Å) [ZnS₆ octahedron, angles 85 to 96°]. P has 3 S at 2.06 Å and 1 P at 2.24 Å. S1 has 1 P at 2.06 Å and 2 Zn at 2.59 Å. S2 has 1 P at 2.06 Å and 2 Zn at 2.59 and 2.61 Å. The shortest Zn–Zn distance is 3.47 Å.", "The strongest bonds, judged by their lengths, form layers, and the shortest contact between those is P–S at 3.73 Å.", "Formation energy: −0.430 eV per atom, from hcp Zn (space group P6_3/mmc), black P (space group Cmce; measured enthalpies usually start from red P or else from white P, which lies higher) and orthorhombic S₈ (space group Fddd).", "Magnetism: no moments survive from a start with parallel spins.", "Band gap (rVV10): 1.70 eV, indirect, from a point near k = (0.31, 0.99, −0.38) to Γ. The least direct gap is 2.16 eV, at Γ. Here k is in the reciprocal axes of the conventional cell."]}, "run_times": {"this_calculation": ["VASP, rVV10 single point (10 atoms, 3×3×3 k-mesh, spin-polarised, light settings): 40 s on 16 vCPUs (Intel Xeon).", "The learned potential PET-OMat, finite-difference Hessian to precondition DFT's relaxation, 2 runs (10 atoms): 7 to 9 s each on 4 vCPUs (AMD EPYC).", "VASP, rVV10 relaxation, 2 runs (10 atoms): 3.0 min (100 k-points, 3 steps) and 3.4 min (3×3×3 k-mesh, 6 steps) on 16 vCPUs (AMD EPYC).", "VASP, rVV10 single point with band energies (10 atoms, 48 k-points, bands at 173 k-points): 2.4 min on 16 vCPUs (AMD EPYC).", "Together these used 2.6 vCPU-hours."]}}